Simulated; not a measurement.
{"formula": "LiPaCl5", "space_group": "C2/c", "property": "relaxed structure and formation energy", "method": {"name": "r²SCAN+rVV10", "program": "dft", "known_error": "On compounds of Pa to Cm in our tests, with or without rVV10, it missed over 50 measured formation enthalpies by 0.07 to 0.08 eV per atom and 147 volumes by 2.2% on average. Its competing phases and elements may have used any of our builds. Put on one zero, their energies agreed within 0.13 meV per atom in nine of ten, but about one magnetic run in fifty ended in another state."}, "notes": ["The values with spin–orbit coupling rest on a further run, with no atom moved and the spins started along c. All the others leave it out. With Pa to Cm we haven't tested the coupling's effect on the formation energy against measurement, and it can differ much between functionals and between programs.", "The hull is built from a list of measured and predicted phases of these elements, in the same method. Most of those were relaxed by a learned potential and then loosely by DFT, which in a few left the potential's cell as it was.", "In our tests the cohesive energies of Th to Cm missed by up to 1 eV per atom.", "A label such as Cl1 counts that element's sites, in the structure's order.", "The formation energy is relative to bcc Li, tetragonal Pa and Cl₂ molecules.", "Our list of phases has no other structure of this formula, so none was compared.", "Few compounds of Pa have been made, so a missing competing phase is likelier than usual.", "A partly filled 5f shell has several states in r²SCAN, and a calculation can end in one that is up to 0.1 eV per atom above the lowest, with another gap and another ranking of the magnetic orders.", "The moments on protactinium are the spins alone, without the orbital moment, which opposes the spin and is usually as large or larger. The real moments on protactinium, and their order, may be quite different, or they may vanish.", "Protactinium has no stable isotope, so this crystal is radioactive.", "With spin–orbit coupling a gap in r²SCAN+rVV10 is usually too narrow, so it needn't be nearer the real one than the gap without.", "r²SCAN+rVV10 can choose the wrong magnetic order, or give one to a crystal that really has none."], "caution": "Some of these results are doubtful; see the notes after them.", "structure": {"cell": {"a": 10.344, "b": 9.012, "c": 10.196, "beta": 118.53}, "sites": [["Li", "4e", 0, 0.1549, 0.25], ["Pa", "4c", 0.25, 0.25, 0], ["Cl", "4e", 0, 0.6655, 0.25], ["Cl", "8f", 0.123, 0.3138, 0.1614], ["Cl", "8f", 0.1624, 0.0262, 0.4688]], "relaxed_in": "r²SCAN+rVV10", "before_relaxation": {"source": "a calculated one from the Alexandria database", "space_group": "C2/c", "cell": {"a": 10.534, "b": 10.023, "c": 10.219, "beta": 119.09}, "sites": [["Li", "4e", 0, 0.1361, 0.25], ["Pa", "4c", 0.25, 0.25, 0], ["Cl", "4e", 0, 0.668, 0.25], ["Cl", "8f", 0.1238, 0.2856, 0.1641], ["Cl", "8f", 0.1665, 0.0001, 0.4558]]}}, "values": {"formation_energy_eV_per_atom": -2.176, "energy_above_hull_meV_per_atom": 71, "cohesive_energy_eV_per_atom": 4.33, "band_gap_eV": 1.19, "gap_is_direct": true, "least_direct_gap_eV": 1.19, "density_g_per_cm3": 3.3, "volume_Å3_per_atom": 29.82, "magnetic_order": "antiferromagnetic", "kind_of_order_is_decided_in_this_method": false, "net_moment_μB_per_formula_unit": 0.0, "formation_energy_with_spin_orbit_eV_per_atom": -2.174, "band_gap_with_spin_orbit_eV": 0.91, "dimensions_of_bonding": 3, "is_polar": false, "nearest_neighbours_Å": {"Li–Cl": 2.36, "Pa–Cl": 2.61}, "neighbours": {"Li": "4 Cl at 2.36 Å [LiCl₄ tetrahedron, angles 102 to 121°]", "Pa": "6 Cl (2 at 2.61, 2 at 2.62 and 2 at 2.73 Å) [PaCl₆ octahedron]", "Cl1": "2 Pa at 2.73 Å (148° apart)", "Cl2": "1 Li at 2.36 Å and 1 Pa at 2.61 Å", "Cl3": "1 Li at 2.36 Å and 1 Pa at 2.62 Å"}, "lowest_mixture_of_other_formulas": [{"formula": "PaCl4", "space_group": "I4_1/a", "share_of_atoms": 0.714, "formation_energy_eV_per_atom": -2.297, "structure_is_by_analogy": true}, {"formula": "LiCl", "space_group": "Fm-3m", "share_of_atoms": 0.286, "formation_energy_eV_per_atom": -2.126, "structure_is_from": "the Materials Project"}], "energy_above_that_mixture_meV_per_atom": 71}, "notes_on_the_results": {"notes": ["DFT reaches this structure both by itself and after a learned potential has taken the relaxation's first steps. No distortion of lower symmetry was looked for, except any that an order of spins or orbitals brings, so the crystal may be unstable against one.", "The lowest orders that were compared lie within 1 meV per magnetic atom of each other, so in this method the crystal would order only below about 10 K, if at all, unless other pairs of spins couple more strongly.", "Through its 4 Cl, Li shares corners with 4 Pa. Through its 6 Cl, Pa shares corners with 4 Li and 2 Pa (Pa–Cl–Pa 148°).", "The PaCl₄ in the mixture lies 2 meV per atom below a measured form, which is in space group I4_1/amd (COD 4031206).", "The magnetic order is undecided, since the lowest states are too close to rank with confidence.", "The gap depends on the order: in r²SCAN+rVV10 and on the same k-points, another state, with a net moment of 1.0 μB per formula unit, has a gap that is 0.16 eV narrower.", "The band gap is direct, at the zone-boundary point k = (0.5, 0.5, −0.5). The valence bands are as high at the zone-boundary point k = (0, 0, 0.5), to within 0.01 eV. r²SCAN puts the filled 5f levels of protactinium too high and the empty ones too low, so the real gap may be much wider than r²SCAN's, as it was by 1.5 to 2 eV in our tests of three dioxides. Here k is in the reciprocal axes of the conventional cell."]}, "run_times": {"relaxation_and_ground_state": ["The learned potential PET-MAD, first guess at the structure, which DFT may not use (14 atoms): 14 s on 4 vCPUs (AMD EPYC).", "r²SCAN+rVV10 single point, 17 runs (spin-polarised): from 5 s (14 atoms, 48 k-points, light settings) to 36 s (28 atoms, 24 k-points, light settings) on 16 vCPUs, summing to 4.7 min.", "r²SCAN+rVV10 single point, 5 runs (14 atoms, light settings): from 15 s (18 k-points) to 29 s (16 k-points, spin-polarised) on 4 vCPUs (Intel Xeon), summing to 2.1 min.", "r²SCAN+rVV10 relaxation, 3 runs (14 atoms, spin-polarised): from 12 s (30 k-points, 6 steps) to 25 s (18 k-points, 6 steps) on 16 vCPUs, summing to 52 s.", "r²SCAN+rVV10 single point with band energies, 3 runs (14 atoms, spin-polarised): from 8 s (18 k-points, bands at 12 k-points) to 25 s (96 k-points, bands at 69 k-points) on 16 vCPUs, summing to 57 s.", "r²SCAN+rVV10+SOC single point with band energies, 2 runs (14 atoms, 18 k-points): 16 s (bands at 12 k-points) and 28 s (with a search for the band edges over many further k-points) on 16 vCPUs.", "Together these used 2.1 vCPU-hours."]}}